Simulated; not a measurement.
{"formula": "CuNi3S8", "space_group": "R-3", "property": "electric field gradients and quadrupole couplings", "method": {"name": "r²SCAN", "program": "our DFT code", "known_error": "In our tests on 74 crystals, none a known magnet or with a U, 83 quadrupole couplings lay typically 10% from the measured ones, but small ones can be far off, and in four salts with nearly degenerate d orbitals Fe's Mössbauer splittings were mostly 1.6 to 3 times too large."}, "notes": ["The gradients are for atoms at rest. Vzz is the tensor's principal value of largest size. A coupling is the size of eQVzz/h, for the isotope's tabulated quadrupole moment Q (Stone, IAEA, INDC(NDS)-0833, 2021). A site's number counts its element's sites in the structure's order.", "The gradient at Ni is less sure than the known error says. In our repeats of gradients over 0.3 × 10²¹ V/m² that passed our other checks, our DFT code's and VASP's sizes differed by over a quarter at 17 of 48 sites of Ni and 12 of 44 of Ir, against 4% of all others.", "The remaining notes are on the crystal's structure and ground state.", "Without a U, r²SCAN can turn an insulating sulfide or selenide with moments into a metal, as r²SCAN did GaV₄S₈ in our tests, though most such metals had no gap in HSE06 either.", "r²SCAN can give a metal moments that are too large, or that the real one lacks, and can choose the wrong order."], "caution": "Some of these results are doubtful; see the notes after them.", "structure": {"cell": {"a": 8.074, "c": 9.856}, "sites": [["Cu", "3a", 0, 0, 0], ["Ni", "9e", 0.5, 0, 0], ["S", "6c", 0, 0, 0.3946], ["S", "18f", 0.027, 0.2665, 0.8664]], "relaxed_in": "r²SCAN", "starting_structure": "a calculated one from the Materials Project"}, "values": {"sites": {"Cu": {"Vzz_1e21_V_per_m2": 0.44, "asymmetry": 0.76, "Vzz_axis": "at 43° to its shortest bond (to S)", "isotope": "63Cu", "quadrupole_coupling_size_MHz": 2.35, "highest_NQR_line_MHz": 1.29}, "Ni": {"Vzz_1e21_V_per_m2": 1.34, "asymmetry": 0.53, "isotope": "61Ni", "quadrupole_coupling_size_MHz": 5.24, "highest_NQR_line_MHz": 2.74}, "S1": {"Vzz_1e21_V_per_m2": 19.8, "asymmetry": 0.04, "isotope": "33S", "quadrupole_coupling_size_MHz": 33.2, "highest_NQR_line_MHz": 16.6}, "S2": {"Vzz_1e21_V_per_m2": 19.3, "asymmetry": 0.11, "isotope": "33S", "quadrupole_coupling_size_MHz": 32.4, "highest_NQR_line_MHz": 16.2}}}, "ground_state": {"method": "r²SCAN", "program": "our DFT code", "energy_above_hull_meV_per_atom": 5, "magnetic_order": "ferrimagnetic", "kind_of_order_is_decided_in_this_method": false}, "notes_on_the_results": {"notes": ["At Cu, a coarser mesh of k-points changes the gradient by 17%.", "By Löwdin's projections, Cu's d orbitals hold 9.67 electrons, and dxy + dx²−y² − (dxz + dyz)/2 − dz² is 0.00, with z along the axis of Vzz. These counts move charge from anions to cations, so they compare only between sites with like neighbours, and to about 0.03 electron. A positive imbalance makes Vzz more positive, but uneven p orbitals, which aren't counted, often outweigh it.", "At Ni, S1 and S2, a coarser mesh of k-points may change the gradient by up to a quarter, or by 0.04 × 10²¹ V/m² where it is small.", "The gradients are those of the magnetic state, whose order, uneven filling of the orbitals or slight distortion can give a site a gradient or an asymmetry that the structure's symmetry forbids. Where it makes a site's atoms differ, the largest is given. Vzz runs from −1.31 to +1.34 at Ni. An NQR line leaves out the hyperfine field of that order, which would split it.", "The remaining notes are on the crystal's structure and ground state.", "The magnetic order is undecided, since most of the net moment is that of Ni spins, alone or in chains or layers, on which the other spins' couplings largely cancel, and no order was obtained that differs only in that these alternate.", "A non-collinear magnetic order, of which none was calculated, is likely to be lower.", "In its magnetic order, a distortion strains the crystal by up to 0.3%, which is averaged out in the structure that is given."]}, "run_times": {"this_property": ["Our DFT code, r²SCAN single point with electric field gradients, 2 runs (12 atoms, spin-polarised): 81 s (432 k-points) and 3.1 min (1,008 k-points) on 16 vCPUs (AMD EPYC).", "Our DFT code, r²SCAN single point (12 atoms, 432 k-points, spin-polarised): 1.7 min on 16 vCPUs (AMD EPYC).", "Together these used 99 vCPU-minutes."]}}